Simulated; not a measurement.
{"material": "amorphous Ca₂La₂O₅ on 4H-SiC", "family": "amorphous insulators on GaN and silicon carbide", "design": {"channel": "4H-SiC", "host": "Ca", "guest": "La", "share": 0.5, "nitrogen": 0}, "what": "one periodic stack of amorphous Ca₂La₂O₅ and 4H-SiC(0001), with two interfaces", "formula": "Ca20La20C120H24O62Si120", "method": "Quenched from the melt with the learned potential PET-MAD, and partly relaxed in r²SCAN with the channel's inner planes held. The barriers use this stack's line-up, HSE06 edges for the channel, and dielectric-dependent PBE0 edges for the vibrating glass. The channel is two mirrored halves, whose backs are capped with hydrogen and face each other across a gap.", "check_against_measurements": {"summary": "Barriers for holes were compared with 18 photoemission values from three groups, mostly of simple oxides on GaN. A change of insulator within one group's values was 0.63 eV off, against 1.03 eV for predicting no change, but among the metal oxides alone it was hardly better than predicting no change. Barriers for electrons failed the same check (1.6 eV off, no better than no change), and oxynitrides, the interface's own dipole and the other properties are unchecked.", "properties": {"barrier for holes": {"bar": "missed, with an error in a change of 0.63 eV, where 0.5 was allowed and predicting no change gives 1.03", "least_change_taken_as_resolved": "0.65 eV"}}, "failed": {"barrier for electrons": "an error in a change of 1.63 eV, against a bar of 0.50 and 1.60 for predicting no change"}}, "known_limit": "Against 12 measured cases on GaN and SiC, ten of this method's conduction edges were within about 0.8 eV, as often high as low. MgO's was about 3 eV too low, and that of an oxide of Al and Ti 1.5 eV too high. So a change in the barrier for electrons between insulators was no better than predicting none.", "caveats": ["By our own rule, a cell is partly crystallised if its cations' strongest Bragg peak is over half a perfect crystal's. Glassy ones have 0.15 to 0.4 of it, and some lie between.", "The hybrid's gaps of these glasses can miss those of real films by about 2 eV either way. Silica's is 9.9 eV against a measured 8.9 (Afanas'ev and Stesmans, 2000), and MgO's barriers on GaN are 2.3 eV for holes and 0.1 for electrons, against a measured 1.2 and 2.8 (Supardan and colleagues, 2019)."], "quench_ps": 13.8, "partly_crystallised": false, "strongest_bragg_peak_of_the_cations": 0.432, "barriers_ev": {"electrons": -0.215, "holes": 2.134}, "r2scan_gap_at_one_k_point_ev": 1.364, "largest_force_left_ev_angstrom": 0.042, "structure_from_learned_potential": {"lattice_angstrom": [[9.228, 5.328, 0.0], [-9.228, 5.328, 0.0], [0.0, 0.0, 48.91]], "sites_fractional": [["Si", 0.0018, 0.4999, 0.5632], ["Si", 0.1643, 0.8359, 0.5615], ["Si", 0.0003, 0.0112, 0.5606], ["Si", 0.1693, 0.3358, 0.5587], ["Si", 0.3356, 0.669, 0.5619], ["Si", 0.334, 0.1716, 0.56], ["Si", 0.5049, 0.504, 0.5619], ["Si", 0.6723, 0.8395, 0.5614], ["Si", 0.4955, 0.998, 0.561], ["Si", 0.6679, 0.3349, 0.5601], ["Si", 0.8368, 0.6728, 0.5621], ["Si", 0.8286, 0.1654, 0.5593], ["C", 0.167, 0.6679, 0.5489], ["C", 0.3312, 0.0016, 0.5476], ["C", 0.1689, 0.1708, 0.5464], ["C", 0.3374, 0.5037, 0.5481], ["C", 0.5008, 0.8342, 0.548], ["C", 0.5022, 0.3374, 0.5475], ["C", 0.6693, 0.6694, 0.5482], ["C", 0.8336, 0.0035, 0.5463], ["C", 0.6627, 0.1663, 0.547], ["C", 0.837, 0.5037, 0.5487], ["C", 0.0001, 0.8395, 0.5483], ["C", 0.9999, 0.3347, 0.5479], ["Si", 0.1665, 0.6667, 0.5098], ["Si", 0.3328, 1.0, 0.5092], ["Si", 0.1669, 0.1673, 0.5084], ["Si", 0.3342, 0.5006, 0.5092], ["Si", 0.5, 0.8334, 0.5095], ["Si", 0.5006, 0.3343, 0.5091], ["Si", 0.6672, 0.667, 0.5095], ["Si", 0.8331, 0.0001, 0.5086], ["Si", 0.6655, 0.1662, 0.5089], ["Si", 0.8345, 0.5011, 0.5097], ["Si", 0.9998, 0.8343, 0.5095], ["Si", 0.0003, 0.3338, 0.5091], ["C", 0.1667, 0.5, 0.4961], ["C", 0.3333, 0.8333, 0.4961], ["C", 0.1667, 1.0, 0.4961], ["C", 0.3333, 0.3333, 0.4961], ["C", 0.5, 0.6667, 0.4961], ["C", 0.5, 0.1667, 0.4961], ["C", 0.6667, 0.5, 0.4961], ["C", 0.8333, 0.8333, 0.4961], ["C", 0.6667, 1.0, 0.4961], ["C", 0.8333, 0.3333, 0.4961], ["C", 0.0, 0.6667, 0.4961], ["C", 0.0, 0.1667, 0.4961], ["Si", 0.1667, 0.5, 0.4573], ["Si", 0.3333, 0.8333, 0.4573], ["Si", 0.1667, 1.0, 0.4573], ["Si", 0.3333, 0.3333, 0.4573], ["Si", 0.5, 0.6667, 0.4573], ["Si", 0.5, 0.1667, 0.4573], ["Si", 0.6667, 0.5, 0.4573], ["Si", 0.8333, 0.8333, 0.4573], ["Si", 0.6667, 1.0, 0.4573], ["Si", 0.8333, 0.3333, 0.4573], ["Si", 0.0, 0.6667, 0.4573], ["Si", 0.0, 0.1667, 0.4573], ["C", 0.1667, 0.6667, 0.4444], ["C", 0.3333, 0.0, 0.4444], ["C", 0.1667, 0.1667, 0.4444], ["C", 0.3333, 0.5, 0.4444], ["C", 0.5, 0.8333, 0.4444], ["C", 0.5, 0.3333, 0.4444], ["C", 0.6667, 0.6667, 0.4444], ["C", 0.8333, 0.0, 0.4444], ["C", 0.6667, 0.1667, 0.4444], ["C", 0.8333, 0.5, 0.4444], ["C", 0.0, 0.8333, 0.4444], ["C", 0.0, 0.3333, 0.4444], ["Si", 0.1667, 0.6667, 0.4058], ["Si", 0.3333, 0.0, 0.4058], ["Si", 0.1667, 0.1667, 0.4058], ["Si", 0.3333, 0.5, 0.4058], ["Si", 0.5, 0.8333, 0.4058], ["Si", 0.5, 0.3333, 0.4058], ["Si", 0.6667, 0.6667, 0.4058], ["Si", 0.8333, 0.0, 0.4058], ["Si", 0.6667, 0.1667, 0.4058], ["Si", 0.8333, 0.5, 0.4058], ["Si", 0.0, 0.8333, 0.4058], ["Si", 0.0, 0.3333, 0.4058], ["C", 1.0, 0.5, 0.3931], ["C", 0.1667, 0.8333, 0.3931], ["C", 0.0, 0.0, 0.3931], ["C", 0.1667, 0.3333, 0.3931], ["C", 0.3333, 0.6667, 0.3931], ["C", 0.3333, 0.1667, 0.3931], ["C", 0.5, 0.5, 0.3931], ["C", 0.6667, 0.8333, 0.3931], ["C", 0.5, 1.0, 0.3931], ["C", 0.6667, 0.3333, 0.3931], ["C", 0.8333, 0.6667, 0.3931], ["C", 0.8333, 0.1667, 0.3931], ["Si", 1.0, 0.5, 0.3544], ["Si", 0.1667, 0.8333, 0.3544], ["Si", 0.0, 0.0, 0.3544], ["Si", 0.1667, 0.3333, 0.3544], ["Si", 0.3333, 0.6667, 0.3544], ["Si", 0.3333, 0.1667, 0.3544], ["Si", 0.5, 0.5, 0.3544], ["Si", 0.6667, 0.8333, 0.3544], ["Si", 0.5, 1.0, 0.3544], ["Si", 0.6667, 0.3333, 0.3544], ["Si", 0.8333, 0.6667, 0.3544], ["Si", 0.8333, 0.1667, 0.3544], ["C", 0.1667, 0.6667, 0.3415], ["C", 0.3333, 0.0, 0.3415], ["C", 0.1667, 0.1667, 0.3415], ["C", 0.3333, 0.5, 0.3415], ["C", 0.5, 0.8333, 0.3415], ["C", 0.5, 0.3333, 0.3415], ["C", 0.6667, 0.6667, 0.3415], ["C", 0.8333, 0.0, 0.3415], ["C", 0.6667, 0.1667, 0.3415], ["C", 0.8333, 0.5, 0.3415], ["C", 0.0, 0.8333, 0.3415], ["C", 0.0, 0.3333, 0.3415], ["H", 0.1667, 0.6667, 0.3196], ["H", 0.3333, 0.0, 0.3196], ["H", 0.1667, 0.1667, 0.3196], ["H", 0.3333, 0.5, 0.3196], ["H", 0.5, 0.8333, 0.3196], ["H", 0.5, 0.3333, 0.3196], ["H", 0.6667, 0.6667, 0.3196], ["H", 0.8333, 0.0, 0.3196], ["H", 0.6667, 0.1667, 0.3196], ["H", 0.8333, 0.5, 0.3196], ["H", 0.0, 0.8333, 0.3196], ["H", 0.0, 0.3333, 0.3196], ["Si", 0.0039, 0.502, 0.0038], ["Si", 0.1699, 0.8371, 0.0005], ["Si", 0.9989, 0.9974, 0.9987], ["Si", 0.1706, 0.3351, 0.9981], ["Si", 0.3365, 0.6669, 0.9986], ["Si", 0.3361, 0.1664, 0.9992], ["Si", 0.502, 0.4981, 0.9993], ["Si", 0.6693, 0.838, 0.9995], ["Si", 0.5022, 0.0014, 0.9994], ["Si", 0.6705, 0.3337, 0.0007], ["Si", 0.8409, 0.6671, 0.0003], ["Si", 0.838, 0.1728, 0.9993], ["C", 0.1712, 0.6693, 0.013], ["C", 0.3369, 0.0018, 0.0131], ["C", 0.1673, 0.1665, 0.0118], ["C", 0.3362, 0.5006, 0.0122], ["C", 0.5009, 0.8338, 0.0126], ["C", 0.5027, 0.3336, 0.0129], ["C", 0.6703, 0.6679, 0.0117], ["C", 0.836, 0.0038, 0.0124], ["C", 0.6692, 0.1669, 0.013], ["C", 0.836, 0.5001, 0.0141], ["C", 0.0024, 0.8347, 0.0134], ["C", 0.0053, 0.3351, 0.013], ["Si", 0.1677, 0.6671, 0.0517], ["Si", 0.3342, 0.0007, 0.0514], ["Si", 0.1667, 0.1666, 0.0506], ["Si", 0.3339, 0.5, 0.0509], ["Si", 0.5001, 0.8333, 0.0511], ["Si", 0.5, 0.3332, 0.0513], ["Si", 0.6671, 0.667, 0.0508], ["Si", 0.8338, 0.0007, 0.051], ["Si", 0.6667, 0.1661, 0.0513], ["Si", 0.8337, 0.5001, 0.0522], ["Si", 0.0004, 0.8341, 0.0515], ["Si", 0.001, 0.3333, 0.0517], ["C", 0.1667, 0.5, 0.0642], ["C", 0.3333, 0.8333, 0.0642], ["C", 0.1667, 1.0, 0.0642], ["C", 0.3333, 0.3333, 0.0642], ["C", 0.5, 0.6667, 0.0642], ["C", 0.5, 0.1667, 0.0642], ["C", 0.6667, 0.5, 0.0642], ["C", 0.8333, 0.8333, 0.0642], ["C", 0.6667, 1.0, 0.0642], ["C", 0.8333, 0.3333, 0.0642], ["C", 0.0, 0.6667, 0.0642], ["C", 0.0, 0.1667, 0.0642], ["Si", 0.1667, 0.5, 0.103], ["Si", 0.3333, 0.8333, 0.103], ["Si", 0.1667, 1.0, 0.103], ["Si", 0.3333, 0.3333, 0.103], ["Si", 0.5, 0.6667, 0.103], ["Si", 0.5, 0.1667, 0.103], ["Si", 0.6667, 0.5, 0.103], ["Si", 0.8333, 0.8333, 0.103], ["Si", 0.6667, 1.0, 0.103], ["Si", 0.8333, 0.3333, 0.103], ["Si", 0.0, 0.6667, 0.103], ["Si", 0.0, 0.1667, 0.103], ["C", 0.1667, 0.6667, 0.1159], ["C", 0.3333, 0.0, 0.1159], ["C", 0.1667, 0.1667, 0.1159], ["C", 0.3333, 0.5, 0.1159], ["C", 0.5, 0.8333, 0.1159], ["C", 0.5, 0.3333, 0.1159], ["C", 0.6667, 0.6667, 0.1159], ["C", 0.8333, 0.0, 0.1159], ["C", 0.6667, 0.1667, 0.1159], ["C", 0.8333, 0.5, 0.1159], ["C", 0.0, 0.8333, 0.1159], ["C", 0.0, 0.3333, 0.1159], ["Si", 0.1667, 0.6667, 0.1544], ["Si", 0.3333, 0.0, 0.1544], ["Si", 0.1667, 0.1667, 0.1544], ["Si", 0.3333, 0.5, 0.1544], ["Si", 0.5, 0.8333, 0.1544], ["Si", 0.5, 0.3333, 0.1544], ["Si", 0.6667, 0.6667, 0.1544], ["Si", 0.8333, 0.0, 0.1544], ["Si", 0.6667, 0.1667, 0.1544], ["Si", 0.8333, 0.5, 0.1544], ["Si", 0.0, 0.8333, 0.1544], ["Si", 0.0, 0.3333, 0.1544], ["C", 1.0, 0.5, 0.1672], ["C", 0.1667, 0.8333, 0.1672], ["C", 0.0, 0.0, 0.1672], ["C", 0.1667, 0.3333, 0.1672], ["C", 0.3333, 0.6667, 0.1672], ["C", 0.3333, 0.1667, 0.1672], ["C", 0.5, 0.5, 0.1672], ["C", 0.6667, 0.8333, 0.1672], ["C", 0.5, 1.0, 0.1672], ["C", 0.6667, 0.3333, 0.1672], ["C", 0.8333, 0.6667, 0.1672], ["C", 0.8333, 0.1667, 0.1672], ["Si", 1.0, 0.5, 0.2059], ["Si", 0.1667, 0.8333, 0.2059], ["Si", 0.0, 0.0, 0.2059], ["Si", 0.1667, 0.3333, 0.2059], ["Si", 0.3333, 0.6667, 0.2059], ["Si", 0.3333, 0.1667, 0.2059], ["Si", 0.5, 0.5, 0.2059], ["Si", 0.6667, 0.8333, 0.2059], ["Si", 0.5, 1.0, 0.2059], ["Si", 0.6667, 0.3333, 0.2059], ["Si", 0.8333, 0.6667, 0.2059], ["Si", 0.8333, 0.1667, 0.2059], ["C", 0.1667, 0.6667, 0.2188], ["C", 0.3333, 0.0, 0.2188], ["C", 0.1667, 0.1667, 0.2188], ["C", 0.3333, 0.5, 0.2188], ["C", 0.5, 0.8333, 0.2188], ["C", 0.5, 0.3333, 0.2188], ["C", 0.6667, 0.6667, 0.2188], ["C", 0.8333, 0.0, 0.2188], ["C", 0.6667, 0.1667, 0.2188], ["C", 0.8333, 0.5, 0.2188], ["C", 0.0, 0.8333, 0.2188], ["C", 0.0, 0.3333, 0.2188], ["H", 0.1667, 0.6667, 0.2407], ["H", 0.3333, 0.0, 0.2407], ["H", 0.1667, 0.1667, 0.2407], ["H", 0.3333, 0.5, 0.2407], ["H", 0.5, 0.8333, 0.2407], ["H", 0.5, 0.3333, 0.2407], ["H", 0.6667, 0.6667, 0.2407], ["H", 0.8333, 0.0, 0.2407], ["H", 0.6667, 0.1667, 0.2407], ["H", 0.8333, 0.5, 0.2407], ["H", 0.0, 0.8333, 0.2407], ["H", 0.0, 0.3333, 0.2407], ["La", 0.177, 0.5945, 0.7525], ["O", 0.6156, 0.7574, 0.7057], ["O", 0.6687, 0.3344, 0.5933], ["O", 0.1572, 0.8346, 0.5947], ["La", 0.6824, 0.031, 0.9356], ["O", 0.9408, 0.4323, 0.7355], ["La", 0.0616, 0.9113, 0.7525], ["La", 0.134, 0.7895, 0.8744], ["O", 0.5051, 0.0008, 0.9659], ["O", 0.8181, 0.1661, 0.5921], ["O", 0.5337, 0.068, 0.7042], ["O", 0.5966, 0.6717, 0.8393], ["La", 0.8353, 0.7124, 0.8135], ["O", 0.538, 0.3199, 0.8628], ["Ca", 0.5647, 0.1355, 0.8769], ["O", 0.7993, 0.4854, 0.6703], ["Ca", 0.5659, 0.2856, 0.6878], ["O", 0.1517, 0.4666, 0.6561], ["O", 0.7369, 0.5266, 0.9186], ["O", 0.6959, 0.9846, 0.7496], ["Ca", 0.5203, 0.314, 0.9381], ["O", 0.8539, 0.6575, 0.9674], ["O", 0.301, 0.1572, 0.7016], ["La", 0.3129, 0.8954, 0.8102], ["O", 0.0949, 0.6726, 0.9152], ["O", 0.548, 0.6609, 0.9062], ["Ca", 0.6807, 0.6731, 0.944], ["O", 0.1472, 0.4541, 0.7898], ["O", 0.6881, 0.8506, 0.5938], ["Ca", 0.4934, 0.7683, 0.8737], ["O", 0.8143, 0.7329, 0.7627], ["Ca", 0.1604, 0.2591, 0.7956], ["O", 0.0144, 0.8554, 0.7076], ["La", 0.5979, 0.7445, 0.7512], ["O", 0.8351, 0.8733, 0.6614], ["O", 0.8103, 0.1937, 0.6521], ["Ca", 0.649, 0.1546, 0.6197], ["O", 0.3386, 0.6622, 0.5953], ["Ca", 0.3198, 0.8264, 0.9384], ["O", 0.3371, 0.0207, 0.8517], ["La", 0.3632, 0.5777, 0.8158], ["O", 0.9197, 0.1596, 0.7012], ["La", 0.2752, 0.1896, 0.8721], ["La", 0.182, 0.6651, 0.6285], ["Ca", 0.7743, 0.4941, 0.7531], ["O", 0.509, 0.5062, 0.5955], ["O", 0.8457, 0.1938, 0.9663], ["La", 0.507, 0.3155, 0.8119], ["O", 0.3325, 0.6652, 0.9655], ["O", 0.3243, 0.5395, 0.7273], ["Ca", 0.9427, 0.3763, 0.6841], ["O", 0.9009, 0.6936, 0.8581], ["O", 0.1013, 0.1491, 0.7557], ["La", 0.6889, 0.9867, 0.6836], ["O", 0.1318, 0.9771, 0.9024], ["O", 0.4313, 0.7998, 0.6578], ["O", 0.1699, 0.3385, 0.965], ["O", 0.4963, 0.2318, 0.6434], ["Ca", 0.0174, 0.8192, 0.938], ["Ca", 0.9811, 0.8883, 0.6239], ["Ca", 0.164, 0.1547, 0.9406], ["O", 0.2486, 0.8509, 0.7409], ["La", 0.352, 0.3297, 0.6301], ["O", 0.4889, 0.9306, 0.9019], ["O", 0.4575, 0.1112, 0.7874], ["O", 0.738, 0.4819, 0.7998], ["O", 0.4069, 0.4095, 0.7815], ["Ca", 0.9101, 0.1938, 0.7439], ["O", 0.5012, 0.492, 0.9657], ["Ca", 0.5348, 0.7181, 0.6226], ["Ca", 0.3229, 0.0148, 0.6202], ["O", 0.3055, 0.723, 0.8453], ["O", 0.1582, 0.8523, 0.6513], ["Ca", 0.3437, 0.5056, 0.9361], ["O", 0.481, 0.9903, 0.5941], ["La", 0.8811, 0.4467, 0.9372], ["O", 0.3377, 0.3173, 0.912], ["O", 0.1322, 0.1465, 0.6432], ["Ca", 0.4972, 0.0065, 0.7499], ["Ca", 0.3938, 0.6053, 0.6821], ["O", 0.1736, 0.838, 0.9678], ["O", 0.843, 0.6785, 0.5957], ["La", 0.7114, 0.4967, 0.6265], ["La", 0.7803, 0.6849, 0.6898], ["O", 0.083, 0.8503, 0.8002], ["O", 0.3404, 0.1673, 0.9662], ["O", 0.33, 0.1815, 0.5929], ["La", 0.3512, 0.337, 0.7354], ["O", 0.7225, 0.2406, 0.9122], ["O", 0.6853, 0.3422, 0.9679], ["O", 0.0073, 0.4897, 0.5966], ["La", 0.2762, 0.9272, 0.6927], ["La", 0.0, 0.2433, 0.6223], ["O", 0.5356, 0.5408, 0.6546], ["O", 0.6712, 0.848, 0.9664], ["O", 0.9907, 0.982, 0.9655], ["O", 0.4082, 0.7578, 0.7812], ["La", 0.6611, 0.5592, 0.8772], ["Ca", 0.0527, 0.0652, 0.6848], ["O", 0.5964, 0.4464, 0.7236], ["O", 0.2845, 0.3208, 0.8342], ["O", 0.006, 0.0433, 0.5929]]}, "structure_after_r2scan": {"lattice_angstrom": [[9.228, 5.328, 0.0], [-9.228, 5.328, 0.0], [0.0, 0.0, 48.91]], "sites_fractional": [["Si", 0.0004, 0.4988, 0.5627], ["Si", 0.1618, 0.833, 0.561], ["Si", 0.9978, 0.0087, 0.5604], ["Si", 0.1664, 0.3333, 0.5521], ["Si", 0.3328, 0.6682, 0.5616], ["Si", 0.3335, 0.1693, 0.5598], ["Si", 0.5026, 0.5003, 0.5619], ["Si", 0.67, 0.8364, 0.5615], ["Si", 0.4938, 0.9957, 0.5607], ["Si", 0.6662, 0.3333, 0.56], ["Si", 0.8343, 0.6701, 0.5619], ["Si", 0.825, 0.1613, 0.5593], ["C", 0.1652, 0.6659, 0.5485], ["C", 0.3295, 0.9997, 0.5476], ["C", 0.1676, 0.1679, 0.546], ["C", 0.3349, 0.5016, 0.5483], ["C", 0.4993, 0.832, 0.5481], ["C", 0.5003, 0.3352, 0.5475], ["C", 0.6665, 0.6665, 0.5484], ["C", 0.8314, 0.001, 0.5464], ["C", 0.6614, 0.1649, 0.5471], ["C", 0.8356, 0.5018, 0.5487], ["C", 0.9979, 0.8376, 0.5483], ["C", 0.9973, 0.332, 0.5478], ["Si", 0.1663, 0.6669, 0.5096], ["Si", 0.3328, 0.9998, 0.5092], ["Si", 0.1667, 0.1658, 0.5076], ["Si", 0.3348, 0.5011, 0.5084], ["Si", 0.4998, 0.8333, 0.5095], ["Si", 0.5007, 0.334, 0.5091], ["Si", 0.667, 0.6664, 0.5096], ["Si", 0.8321, 0.9991, 0.5087], ["Si", 0.6648, 0.1654, 0.5089], ["Si", 0.8343, 0.5012, 0.5097], ["Si", 0.9989, 0.8338, 0.5095], ["Si", 0.9988, 0.333, 0.5082], ["C", 0.1667, 0.5, 0.4961], ["C", 0.3333, 0.8333, 0.4961], ["C", 0.1667, 1.0, 0.4961], ["C", 0.3333, 0.3333, 0.4961], ["C", 0.5, 0.6667, 0.4961], ["C", 0.5, 0.1667, 0.4961], ["C", 0.6667, 0.5, 0.4961], ["C", 0.8333, 0.8333, 0.4961], ["C", 0.6667, 1.0, 0.4961], ["C", 0.8333, 0.3333, 0.4961], ["C", 0.0, 0.6667, 0.4961], ["C", 0.0, 0.1667, 0.4961], ["Si", 0.1667, 0.5, 0.4573], ["Si", 0.3333, 0.8333, 0.4573], ["Si", 0.1667, 1.0, 0.4573], ["Si", 0.3333, 0.3333, 0.4573], ["Si", 0.5, 0.6667, 0.4573], ["Si", 0.5, 0.1667, 0.4573], ["Si", 0.6667, 0.5, 0.4573], ["Si", 0.8333, 0.8333, 0.4573], ["Si", 0.6667, 1.0, 0.4573], ["Si", 0.8333, 0.3333, 0.4573], ["Si", 0.0, 0.6667, 0.4573], ["Si", 0.0, 0.1667, 0.4573], ["C", 0.1667, 0.6667, 0.4444], ["C", 0.3333, 0.0, 0.4444], ["C", 0.1667, 0.1667, 0.4444], ["C", 0.3333, 0.5, 0.4444], ["C", 0.5, 0.8333, 0.4444], ["C", 0.5, 0.3333, 0.4444], ["C", 0.6667, 0.6667, 0.4444], ["C", 0.8333, 0.0, 0.4444], ["C", 0.6667, 0.1667, 0.4444], ["C", 0.8333, 0.5, 0.4444], ["C", 0.0, 0.8333, 0.4444], ["C", 0.0, 0.3333, 0.4444], ["Si", 0.1667, 0.6667, 0.4058], ["Si", 0.3333, 0.0, 0.4058], ["Si", 0.1667, 0.1667, 0.4058], ["Si", 0.3333, 0.5, 0.4058], ["Si", 0.5, 0.8333, 0.4058], ["Si", 0.5, 0.3333, 0.4058], ["Si", 0.6667, 0.6667, 0.4058], ["Si", 0.8333, 0.0, 0.4058], ["Si", 0.6667, 0.1667, 0.4058], ["Si", 0.8333, 0.5, 0.4058], ["Si", 0.0, 0.8333, 0.4058], ["Si", 0.0, 0.3333, 0.4058], ["C", 1.0, 0.5, 0.3931], ["C", 0.1667, 0.8333, 0.3931], ["C", 0.0, 0.0, 0.3931], ["C", 0.1667, 0.3333, 0.3931], ["C", 0.3333, 0.6667, 0.3931], ["C", 0.3333, 0.1667, 0.3931], ["C", 0.5, 0.5, 0.3931], ["C", 0.6667, 0.8333, 0.3931], ["C", 0.5, 1.0, 0.3931], ["C", 0.6667, 0.3333, 0.3931], ["C", 0.8333, 0.6667, 0.3931], ["C", 0.8333, 0.1667, 0.3931], ["Si", 1.0, 0.5, 0.3544], ["Si", 0.1667, 0.8333, 0.3544], ["Si", 0.0, 0.0, 0.3544], ["Si", 0.1667, 0.3333, 0.3544], ["Si", 0.3333, 0.6667, 0.3544], ["Si", 0.3333, 0.1667, 0.3544], ["Si", 0.5, 0.5, 0.3544], ["Si", 0.6667, 0.8333, 0.3544], ["Si", 0.5, 1.0, 0.3544], ["Si", 0.6667, 0.3333, 0.3544], ["Si", 0.8333, 0.6667, 0.3544], ["Si", 0.8333, 0.1667, 0.3544], ["C", 0.1667, 0.6667, 0.3415], ["C", 0.3333, 0.0, 0.3415], ["C", 0.1667, 0.1667, 0.3415], ["C", 0.3333, 0.5, 0.3415], ["C", 0.5, 0.8333, 0.3415], ["C", 0.5, 0.3333, 0.3415], ["C", 0.6667, 0.6667, 0.3415], ["C", 0.8333, 0.0, 0.3415], ["C", 0.6667, 0.1667, 0.3415], ["C", 0.8333, 0.5, 0.3415], ["C", 0.0, 0.8333, 0.3415], ["C", 0.0, 0.3333, 0.3415], ["H", 0.1667, 0.6667, 0.3196], ["H", 0.3333, 0.0, 0.3196], ["H", 0.1667, 0.1667, 0.3196], ["H", 0.3333, 0.5, 0.3196], ["H", 0.5, 0.8333, 0.3196], ["H", 0.5, 0.3333, 0.3196], ["H", 0.6667, 0.6667, 0.3196], ["H", 0.8333, 0.0, 0.3196], ["H", 0.6667, 0.1667, 0.3196], ["H", 0.8333, 0.5, 0.3196], ["H", 0.0, 0.8333, 0.3196], ["H", 0.0, 0.3333, 0.3196], ["Si", 0.0024, 0.5006, 0.0084], ["Si", 0.1681, 0.836, 0.0006], ["Si", 0.9958, 0.9947, 0.9987], ["Si", 0.1688, 0.3336, 0.9983], ["Si", 0.3353, 0.6648, 0.9988], ["Si", 0.3323, 0.1636, 0.9993], ["Si", 0.4994, 0.4962, 0.9994], ["Si", 0.6669, 0.8354, 0.9994], ["Si", 0.4996, 0.999, 0.9993], ["Si", 0.6669, 0.3296, 0.0003], ["Si", 0.8386, 0.6657, 0.0], ["Si", 0.8342, 0.1695, 0.999], ["C", 0.1698, 0.668, 0.013], ["C", 0.3349, 0.0, 0.013], ["C", 0.1645, 0.1647, 0.0117], ["C", 0.3342, 0.4988, 0.0122], ["C", 0.4991, 0.832, 0.0124], ["C", 0.5004, 0.3314, 0.0126], ["C", 0.6685, 0.666, 0.0115], ["C", 0.8337, 0.0019, 0.0122], ["C", 0.6669, 0.1646, 0.0128], ["C", 0.8334, 0.4978, 0.0137], ["C", 0.0005, 0.8326, 0.0132], ["C", 0.0024, 0.333, 0.0127], ["Si", 0.1681, 0.6677, 0.0522], ["Si", 0.3338, 0.0006, 0.0513], ["Si", 0.1664, 0.1662, 0.0506], ["Si", 0.3339, 0.4997, 0.0509], ["Si", 0.5, 0.833, 0.051], ["Si", 0.4994, 0.3324, 0.0511], ["Si", 0.6669, 0.667, 0.0507], ["Si", 0.833, 0.0002, 0.0509], ["Si", 0.6658, 0.1652, 0.0512], ["Si", 0.8326, 0.4996, 0.0526], ["Si", 1.0, 0.834, 0.0514], ["Si", 0.0004, 0.3322, 0.0521], ["C", 0.1667, 0.5, 0.0642], ["C", 0.3333, 0.8333, 0.0642], ["C", 0.1667, 1.0, 0.0642], ["C", 0.3333, 0.3333, 0.0642], ["C", 0.5, 0.6667, 0.0642], ["C", 0.5, 0.1667, 0.0642], ["C", 0.6667, 0.5, 0.0642], ["C", 0.8333, 0.8333, 0.0642], ["C", 0.6667, 1.0, 0.0642], ["C", 0.8333, 0.3333, 0.0642], ["C", 0.0, 0.6667, 0.0642], ["C", 0.0, 0.1667, 0.0642], ["Si", 0.1667, 0.5, 0.103], ["Si", 0.3333, 0.8333, 0.103], ["Si", 0.1667, 1.0, 0.103], ["Si", 0.3333, 0.3333, 0.103], ["Si", 0.5, 0.6667, 0.103], ["Si", 0.5, 0.1667, 0.103], ["Si", 0.6667, 0.5, 0.103], ["Si", 0.8333, 0.8333, 0.103], ["Si", 0.6667, 1.0, 0.103], ["Si", 0.8333, 0.3333, 0.103], ["Si", 0.0, 0.6667, 0.103], ["Si", 0.0, 0.1667, 0.103], ["C", 0.1667, 0.6667, 0.1159], ["C", 0.3333, 0.0, 0.1159], ["C", 0.1667, 0.1667, 0.1159], ["C", 0.3333, 0.5, 0.1159], ["C", 0.5, 0.8333, 0.1159], ["C", 0.5, 0.3333, 0.1159], ["C", 0.6667, 0.6667, 0.1159], ["C", 0.8333, 0.0, 0.1159], ["C", 0.6667, 0.1667, 0.1159], ["C", 0.8333, 0.5, 0.1159], ["C", 0.0, 0.8333, 0.1159], ["C", 0.0, 0.3333, 0.1159], ["Si", 0.1667, 0.6667, 0.1544], ["Si", 0.3333, 0.0, 0.1544], ["Si", 0.1667, 0.1667, 0.1544], ["Si", 0.3333, 0.5, 0.1544], ["Si", 0.5, 0.8333, 0.1544], ["Si", 0.5, 0.3333, 0.1544], ["Si", 0.6667, 0.6667, 0.1544], ["Si", 0.8333, 0.0, 0.1544], ["Si", 0.6667, 0.1667, 0.1544], ["Si", 0.8333, 0.5, 0.1544], ["Si", 0.0, 0.8333, 0.1544], ["Si", 0.0, 0.3333, 0.1544], ["C", 1.0, 0.5, 0.1672], ["C", 0.1667, 0.8333, 0.1672], ["C", 0.0, 0.0, 0.1672], ["C", 0.1667, 0.3333, 0.1672], ["C", 0.3333, 0.6667, 0.1672], ["C", 0.3333, 0.1667, 0.1672], ["C", 0.5, 0.5, 0.1672], ["C", 0.6667, 0.8333, 0.1672], ["C", 0.5, 1.0, 0.1672], ["C", 0.6667, 0.3333, 0.1672], ["C", 0.8333, 0.6667, 0.1672], ["C", 0.8333, 0.1667, 0.1672], ["Si", 1.0, 0.5, 0.2059], ["Si", 0.1667, 0.8333, 0.2059], ["Si", 0.0, 0.0, 0.2059], ["Si", 0.1667, 0.3333, 0.2059], ["Si", 0.3333, 0.6667, 0.2059], ["Si", 0.3333, 0.1667, 0.2059], ["Si", 0.5, 0.5, 0.2059], ["Si", 0.6667, 0.8333, 0.2059], ["Si", 0.5, 1.0, 0.2059], ["Si", 0.6667, 0.3333, 0.2059], ["Si", 0.8333, 0.6667, 0.2059], ["Si", 0.8333, 0.1667, 0.2059], ["C", 0.1667, 0.6667, 0.2188], ["C", 0.3333, 0.0, 0.2188], ["C", 0.1667, 0.1667, 0.2188], ["C", 0.3333, 0.5, 0.2188], ["C", 0.5, 0.8333, 0.2188], ["C", 0.5, 0.3333, 0.2188], ["C", 0.6667, 0.6667, 0.2188], ["C", 0.8333, 0.0, 0.2188], ["C", 0.6667, 0.1667, 0.2188], ["C", 0.8333, 0.5, 0.2188], ["C", 0.0, 0.8333, 0.2188], ["C", 0.0, 0.3333, 0.2188], ["H", 0.1667, 0.6667, 0.2407], ["H", 0.3333, 0.0, 0.2407], ["H", 0.1667, 0.1667, 0.2407], ["H", 0.3333, 0.5, 0.2407], ["H", 0.5, 0.8333, 0.2407], ["H", 0.5, 0.3333, 0.2407], ["H", 0.6667, 0.6667, 0.2407], ["H", 0.8333, 0.0, 0.2407], ["H", 0.6667, 0.1667, 0.2407], ["H", 0.8333, 0.5, 0.2407], ["H", 0.0, 0.8333, 0.2407], ["H", 0.0, 0.3333, 0.2407], ["La", 0.1522, 0.5688, 0.7527], ["O", 0.5913, 0.7432, 0.7061], ["O", 0.6654, 0.333, 0.5934], ["O", 0.1522, 0.827, 0.5942], ["La", 0.679, 0.0234, 0.9361], ["O", 0.9161, 0.4105, 0.7349], ["La", 0.0408, 0.8879, 0.7522], ["La", 0.1143, 0.7709, 0.8742], ["O", 0.5012, 0.9978, 0.9656], ["O", 0.8161, 0.1651, 0.5921], ["O", 0.5157, 0.0512, 0.7035], ["O", 0.5733, 0.649, 0.839], ["La", 0.8103, 0.6823, 0.8128], ["O", 0.5183, 0.3007, 0.8623], ["Ca", 0.5545, 0.1237, 0.8771], ["O", 0.7791, 0.4705, 0.6703], ["Ca", 0.5481, 0.2696, 0.688], ["O", 0.1325, 0.4592, 0.6565], ["O", 0.7207, 0.5113, 0.9183], ["O", 0.6703, 0.9649, 0.7532], ["Ca", 0.5084, 0.3105, 0.9395], ["O", 0.8491, 0.6515, 0.9671], ["O", 0.2805, 0.139, 0.7017], ["La", 0.2885, 0.8678, 0.8098], ["O", 0.0875, 0.6621, 0.9156], ["O", 0.5382, 0.6528, 0.9064], ["Ca", 0.6754, 0.6668, 0.9439], ["O", 0.1157, 0.4236, 0.79], ["O", 0.6854, 0.8449, 0.594], ["Ca", 0.476, 0.7541, 0.8739], ["O", 0.7912, 0.709, 0.7617], ["Ca", 0.1284, 0.2294, 0.7957], ["O", 0.9941, 0.8364, 0.7072], ["La", 0.5745, 0.7261, 0.7519], ["O", 0.8121, 0.8528, 0.6609], ["O", 0.8001, 0.1828, 0.6517], ["Ca", 0.6435, 0.1524, 0.6191], ["O", 0.3325, 0.6561, 0.595], ["Ca", 0.3159, 0.8205, 0.9386], ["O", 0.3173, 0.0007, 0.8512], ["La", 0.3304, 0.5463, 0.8171], ["O", 0.8925, 0.1365, 0.7017], ["La", 0.2598, 0.1726, 0.873], ["La", 0.1723, 0.6588, 0.628], ["Ca", 0.7488, 0.4699, 0.7529], ["O", 0.5, 0.4991, 0.5957], ["O", 0.8433, 0.1913, 0.9659], ["La", 0.4769, 0.2859, 0.8119], ["O", 0.3275, 0.6611, 0.9656], ["O", 0.2993, 0.5174, 0.7266], ["Ca", 0.9217, 0.3604, 0.685], ["O", 0.8795, 0.6741, 0.8577], ["O", 0.0757, 0.1243, 0.7553], ["La", 0.667, 0.9683, 0.682], ["O", 0.1172, 0.9655, 0.902], ["O", 0.4157, 0.7866, 0.6568], ["O", 0.1649, 0.3368, 0.9651], ["O", 0.4837, 0.2162, 0.6435], ["Ca", 0.0144, 0.8139, 0.9389], ["Ca", 0.9678, 0.8852, 0.6234], ["Ca", 0.1544, 0.1519, 0.9414], ["O", 0.2281, 0.826, 0.7402], ["La", 0.3425, 0.3128, 0.6316], ["O", 0.4832, 0.9232, 0.9019], ["O", 0.4251, 0.0841, 0.7867], ["O", 0.7058, 0.4524, 0.7988], ["O", 0.3743, 0.3806, 0.7825], ["Ca", 0.8837, 0.1693, 0.7444], ["O", 0.4959, 0.4889, 0.9657], ["Ca", 0.5264, 0.7091, 0.6221], ["Ca", 0.3153, 0.0051, 0.6191], ["O", 0.2821, 0.7003, 0.8463], ["O", 0.1456, 0.8456, 0.6505], ["Ca", 0.3368, 0.5021, 0.9366], ["O", 0.4786, 0.987, 0.5938], ["La", 0.8693, 0.4353, 0.9351], ["O", 0.328, 0.3109, 0.912], ["O", 0.1161, 0.1387, 0.6445], ["Ca", 0.4749, 0.9906, 0.7491], ["Ca", 0.3729, 0.5908, 0.682], ["O", 0.1716, 0.8331, 0.9678], ["O", 0.8388, 0.6738, 0.5957], ["La", 0.7006, 0.494, 0.6262], ["La", 0.7564, 0.6661, 0.6905], ["O", 0.0554, 0.8117, 0.7993], ["O", 0.3309, 0.1614, 0.9662], ["O", 0.323, 0.1766, 0.5928], ["La", 0.3258, 0.3157, 0.7356], ["O", 0.7304, 0.2307, 0.9094], ["O", 0.6811, 0.3377, 0.9674], ["O", 0.0074, 0.4824, 0.596], ["La", 0.2561, 0.9109, 0.6922], ["La", 0.9919, 0.2435, 0.6235], ["O", 0.5186, 0.5276, 0.6552], ["O", 0.6666, 0.8419, 0.966], ["O", 0.9852, 0.9766, 0.9655], ["O", 0.3769, 0.724, 0.7827], ["La", 0.6386, 0.5413, 0.8772], ["Ca", 0.0299, 0.0468, 0.6853], ["O", 0.5717, 0.425, 0.7237], ["O", 0.2486, 0.2911, 0.8349], ["O", 0.0097, 0.0481, 0.5925]]}, "definitions": "The barrier for holes is the channel's valence edge less the insulator's, and that for electrons is the insulator's conduction edge less the channel's. By our own rule, the glass's valence edge passes over one filled level for every 20 anions, which in oxides usually puts it 0.2 to 0.7 eV under the highest, and with nitrogen can put it further. Its conduction edge passes over up to as many empty levels that are spread over fewer than ten atoms.", "run_times": ["r²SCAN and HSE06 on the channel's crystal (8 atoms): 8 s on 16 vCPUs (Intel Xeon).", "melt, quench and vibrations of the glass with PET-MAD, 6 runs (99 atoms): 1,906 to 2,664 s each on 4 vCPUs (AMD EPYC).", "r²SCAN relaxation of the glass in the DFT code, 6 runs (99 atoms): 201 to 595 s each on 16 vCPUs (AMD EPYC).", "levels of the glass in the DFT code, once with HSE06 and twice with dielectric-dependent PBE0, 6 runs (99 atoms): 333 to 953 s each on 16 vCPUs (AMD EPYC, Intel Xeon).", "melt and quench of the insulator on the channel with PET-MAD, 10 runs (270 atoms): 987 to 1,570 s each on 16 vCPUs (AMD EPYC, Intel Xeon).", "r²SCAN relaxation of the stack in the DFT code, 10 runs (366 atoms): 241 to 545 s each on 16 vCPUs (AMD EPYC, Intel Xeon)."]}